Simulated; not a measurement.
{"formula": "GeSe2", "space_group": "I-42d", "property": "relaxed structure and formation energy", "method": {"name": "r²SCAN+rVV10", "program": "dft", "known_error": "On compounds with a large volume per atom in our tests, it missed measured formation enthalpies by 0.06 eV per atom and volumes by 1.7% on average. Its competing phases and elements may have used one too. Put on one zero, their energies agreed within 0.13 meV per atom in nine of ten, but about one magnetic run in fifty ended in another state."}, "notes": ["A learned potential took the relaxation's first steps, and DFT finished it. No distortion of lower symmetry was looked for, except any that an order of spins or orbitals brings, so the crystal may be unstable against one.", "The hull is built from a list of measured and predicted phases of these elements, in the same method. Most of those were relaxed by a learned potential and then loosely by DFT, which in a few left the potential's cell as it was.", "The formation energy is relative to diamond Ge and trigonal Se.", "The gap in r²SCAN+rVV10 is typically 20 to 30% too narrow, by our tests."], "values": {"formation_energy_eV_per_atom": -0.301, "energy_above_hull_meV_per_atom": 0, "cohesive_energy_eV_per_atom": 3.46, "band_gap_eV": 1.8, "gap_is_direct": false, "least_direct_gap_eV": 2.17, "density_g_per_cm3": 4.73, "volume_Å3_per_atom": 26.96, "magnetic_order": "none", "dimensions_of_bonding": 3, "is_polar": false, "nearest_neighbours_Å": {"Ge–Se": 2.37}, "neighbours": {"Ge": "4 Se at 2.37 Å [GeSe₄ tetrahedron, angles 105 to 119°]", "Se": "2 Ge at 2.37 Å (105° apart)"}, "shortest_distances_of_other_pairs_Å": {"Ge–Ge": 3.77}, "lowest_mixture_of_other_formulas": [{"formula": "Ge4Se9", "space_group": "Pca2_1", "share_of_atoms": 0.867, "formation_energy_eV_per_atom": -0.271, "structure_is_from": "the Materials Project"}, {"formula": "GeSe", "space_group": "R-3m", "share_of_atoms": 0.133, "formation_energy_eV_per_atom": -0.242, "structure_is_from": "Alexandria"}], "energy_above_that_mixture_meV_per_atom": -34}, "measured": ["Measured on GeSe2 (P21/c): band gap 2.5 eV (crystalline).", "Measured on GeSe2 (P21/c): band gap 2.74 eV (at an unstated temperature).", "Measured on GeSe2 (phase not stated): cohesive energy 3.14 eV per atom (heats of formation).", "Measured on GeSe2 (layered, α-GeS2 type, P21/c): density 4.39 g/cm³.", "Measured on GeSe2 (orthorhombic): density 4.345 g/cm³.", "Measured on GeSe2 (phase not stated): formation enthalpy -93.2 kJ/mol (single crystal, 298.15 K, mean of two discrepant calorimetric methods, uncertainty 12 kJ/mol, fluorine combustion).", "Measured on GeSe2 (phase not stated): formation enthalpy -93.2 kJ/mol, or -0.322 eV/atom (single crystal, 298.15 K, mean of two discrepant calorimetric methods, uncertainty 12 kJ/mol, fluorine combustion).", "Measured on GeSe2 (P21/c): formation enthalpy -102 kJ/mol, or -0.353 eV per atom (by combustion calorimetry in fluorine).", "Measured on GeSe2 (amorphous): optical gap 2.2 eV (optical absorption).", "Measured on GeSe2 (amorphous): optical gap 2.1 eV (298 K)."], "structure": {"cell": {"a": 5.796, "c": 9.631}, "sites": [["Ge", "4a", 0, 0, 0], ["Se", "8d", 0.2475, 0.25, 0.125]], "relaxed_in": "r²SCAN+rVV10", "before_relaxation": {"source": "a calculated one from the Materials Project", "space_group": "I-42d", "cell": {"a": 5.937, "c": 9.571}, "sites": [["Ge", "4a", 0, 0, 0], ["Se", "8d", 0.238, 0.25, 0.125]]}}, "notes_on_the_results": {"notes": ["Through its 4 Se, Ge shares corners with 4 Ge (Ge–Se–Ge 105°).", "The GeSe in the mixture lies 29 meV per atom below a measured form, which is in space group Pnma (COD 1528768).", "Another structure of this formula, one from the Materials Project in space group P2_1/c, whose strongest bonds, judged by their lengths, form layers, lies 9 meV per atom above the crystal.", "The relaxed crystal is itself among the listed phases, one from the Materials Project, and the Materials Project or the COD lists a sample in its space group.", "No moments survive from a start with parallel spins.", "The band gap is indirect, from Γ to a point near k = (0, 0, 0.97). The least direct gap lies at Γ. Here k is in the reciprocal axes of the conventional cell."]}, "run_times": {"relaxation_and_ground_state": ["r²SCAN+rVV10 single point, 2 runs (6 atoms): 11 s (75 k-points, spin-polarised) and 11 s (245 k-points) on 4 vCPUs (Intel Xeon 6975P-C).", "r²SCAN+rVV10 relaxation (6 atoms, 75 k-points, 7 steps): 14 s on 4 vCPUs (Intel Xeon Platinum 8488C).", "r²SCAN+rVV10 single point with band energies, 3 runs (6 atoms, 75 k-points): from 5 s (bands at 6 k-points) to 13 s (bands at 29 k-points) on 4 vCPUs (Intel Xeon), summing to 28 s.", "Together these used 4.3 vCPU-minutes."]}}